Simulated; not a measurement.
{"formula": "Ba8Ni6N7", "space_group": "C2/c", "property": "surface energy and band edges", "of": {"face": "(0 1 0)", "termination": "2 Ba, with 2 N at 0.43 Å beneath it as cut"}, "method": {"name": "r²SCAN on a slab, with HSE06 for the band edges that are marked so", "program": "dft", "known_error": "Magnets with a gap are untested, and on ten faces of other crystals ionisation energies were on average 0.8 eV too low in r²SCAN and 0.4 eV off in HSE06, and up to 1.7 and 1.1 too low."}, "notes": ["The slab was started in the crystal's magnetic order, and no other was tried at the face.", "The moments are sizes, for each element's outermost atoms, however deep those lie. Each is within a sphere whose radius is about 0.4 of its atom's shortest bond, so a change in that bond at the face changes the value by that alone.", "The cut breaks 12.8 Ba–N (2.68 to 3.01 Å) bonds per nm², for the two new faces together.", "The slab's atoms weren't shaken in DFT, so any distortion that orders the orbitals at the face may have been missed. In our tests with a U on six faces whose ions have a choice of orbitals, shaking lowered two surface energies, by 12 and 23%.", "The slab is bare and stoichiometric. A learned potential (PET-OMat) chose its cut and starting positions, from which r²SCAN relaxed it, with its middle held. A reconstruction may have been missed.", "The remaining notes are on the crystal's structure and ground state.", "r²SCAN can choose the wrong magnetic order, or give one to a crystal that really has none."], "caution": "The crystal's structure or ground state is in some doubt; see the notes after the results.", "values": {"surface_energy_J_per_m2": 0.74, "ionisation_energy_eV": 2.52, "electron_affinity_eV": 2.38, "ionisation_energy_hse06_eV": 2.74, "electron_affinity_hse06_eV": 1.96, "gap_at_face_eV": 0.14, "tensile_surface_stress_averaged_over_directions_N_per_m": 0.6, "outer_atoms_move_out_from_slab_middle_A": {"Ba": 0.04}, "moment_within_spheres_of_topmost_atoms_μB": {"Ni": {"least": 0, "greatest": 0.62}}, "their_moment_within_spheres_in_the_crystal_μB": {"Ni": 0.47}}, "structure": {"cell": {"a": 9.517, "b": 16.61, "c": 12.004, "beta": 107.03}, "sites": [["Ba", "4e", 0, 0.2473, 0.25], ["Ba", "4e", 0, 0.9177, 0.25], ["Ba", "8f", 0.0651, 0.298, 0.6033], ["Ba", "8f", 0.0855, 0.4678, 0.1429], ["Ba", "8f", 0.207, 0.0896, 0.1001], ["Ni", "8f", 0.1391, 0.0793, 0.3858], ["Ni", "8f", 0.2475, 0.119, 0.6013], ["Ni", "8f", 0.2479, 0.2085, 0.8669], ["N", "4c", 0.25, 0.25, 0], ["N", "4e", 0, 0.0851, 0.25], ["N", "4e", 0, 0.5922, 0.25], ["N", "8f", 0.1946, 0.4418, 0.5001], ["N", "8f", 0.238, 0.1691, 0.7286]], "relaxed_in": "r²SCAN", "starting_structure": "a calculated one from the Materials Project", "slab": {"atoms": 126, "thickness_A": 24.9, "surface_cell": {"a": 9.52, "b": 12.0, "gamma": 73.0}}}, "ground_state": {"method": "r²SCAN", "program": "dft", "energy_above_hull_meV_per_atom": 4, "magnetic_order": "ferrimagnetic"}, "notes_on_the_results": {"notes": ["Another cut of this face gives 0.66 J/m².", "The remaining notes are on the crystal's structure and ground state.", "In its magnetic order, a distortion shifts atoms by up to 0.02 Å, which is averaged out in the structure that is given.", "Calculated moments can open a gap as narrow as this crystal's in one that is really a metal, as r²SCAN's do in TaSe₂, though a real gap may also be wider."]}, "run_times": {"this_property": ["The learned potential PET-OMat, first guess at the structure, which DFT may not use (42 atoms): 14 s on 4 vCPUs (AMD EPYC).", "The learned potential PET-OMat, screening and relaxations of candidate slabs, 4 runs: from 1.8 min (at most 96 atoms, 1 face) to 11 min (at most 188 atoms, 7 faces) on 16 vCPUs, summing to 23 min.", "r²SCAN relaxation in a fixed cell, 10 runs (spin-polarised, cell with vacuum): from 6.6 min (84 atoms, 6 k-points, 5 steps) to 44 min (84 atoms, 6 k-points, 16 steps) on 16 vCPUs, summing to 2.8 h.", "r²SCAN relaxation in a fixed cell, 4 runs (126 atoms, 12 k-points, spin-polarised, cell with vacuum): from 5.6 min (4 steps) to 30 min (7 steps) on 32 vCPUs, summing to 84 min.", "r²SCAN single point, 18 runs (spin-polarised): from 2.6 min (42 atoms, 45 k-points) to 35 min (126 atoms, 9 k-points, cell with vacuum) on 16 vCPUs, summing to 3.4 h.", "r²SCAN single point, 5 runs (126 atoms, 30 k-points, spin-polarised, cell with vacuum): 24 to 47 min each on 32 vCPUs (Intel Xeon), summing to 3.1 h.", "r²SCAN single point with band energies (126 atoms, 30 k-points, bands at 14 k-points, spin-polarised, cell with vacuum): 26 min on 32 vCPUs (Intel Xeon).", "r²SCAN single point with band energies, 3 runs (spin-polarised): from 54 s (42 atoms, 12 k-points, bands at 1 k-point) to 29 min (126 atoms, 9 k-points, bands at 14 k-points, cell with vacuum) on 16 vCPUs, summing to 32 min.", "HSE06 single point with band energies, 2 runs (42 atoms, 8 k-points, bands at 6 k-points, spin-polarised): 4.5 to 6.3 min each on 32 vCPUs (Intel Xeon).", "PBEsol+U single point, 4 runs (42 atoms, 3 k-points, spin-polarised): 34 to 53 s each on 4 vCPUs (AMD EPYC), summing to 3.0 min.", "PBEsol+U search for the lowest filling of the orbitals (42 atoms, 3 k-points, spin-polarised, light settings): 3.9 min on 4 vCPUs (AMD EPYC).", "HSE06 single point with band energies (42 atoms, 8 k-points, bands at 5 k-points, spin-polarised): 6.3 min on 32 vCPUs (AMD EPYC).", "HSE06 single point, 4 runs (84 atoms, spin-polarised, cell with vacuum): from 32 min to 1.7 h (both of those: 6 k-points) on 32 vCPUs (Intel Xeon), summing to 3.5 h.", "HSE06 single point, with its SCF unconverged (84 atoms, 6 k-points, spin-polarised, cell with vacuum): 52 min on 32 vCPUs (Intel Xeon).", "HSE06 single point, out of memory (84 atoms, 6 k-points, spin-polarised, cell with vacuum): 86 s on 16 vCPUs (AMD EPYC).", "Together these used 421 vCPU-hours.", "These runs were for 5 cuts of its faces together."]}}